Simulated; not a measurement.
{"formula": "Ca2MgCrN4", "space_group": "Pmn2_1", "property": "Bader charges", "method": {"name": "r²SCAN, with Bader's analysis of the density", "program": "our DFT code", "known_error": "In our tests on over 100 crystals, our DFT code's and VASP's mean charges of an element differed by 0.01 e in the median, and by about 0.3 e at most, in perchlorates, where our DFT code's match a calculation with all the electrons."}, "notes": ["Sites are numbered by element in the order of the structure's list, and are given only where an element's atoms differ by 0.05 e or more.", "A Bader charge is not an oxidation state: in a salt it's usually smaller, and in an alloy it also counts how the atoms share the space.", "Our own script averages the atoms' charges, and gives any maximum of the density on a bond between two like atoms of a non-metal or metalloid to those atoms.", "The remaining notes are on the crystal's structure and ground state.", "The gap in r²SCAN is typically 20 to 30% too narrow, by our tests."], "values": {"mean_charges_e": {"Ca": 1.48, "Mg": 1.69, "Cr": 1.83, "N": -1.62}, "charges_of_unlike_sites_e": {"N1": -1.57, "N2": -1.53, "N3": -1.69}, "mean_basin_volumes_Å3": {"Ca": 13.2, "Mg": 5.7, "Cr": 7.9, "N": 18.7}}, "structure": {"cell": {"a": 6.875, "b": 6.209, "c": 5.384}, "sites": [["Ca", "4b", 0.2487, 0.1888, 0], ["Mg", "2a", 0, 0.3427, 0.4864], ["Cr", "2a", 0, 0.6689, 0.9769], ["N", "2a", 0, 0.4212, 0.1163], ["N", "2a", 0, 0.6287, 0.6652], ["N", "4b", 0.2193, 0.8111, 0.0455]], "relaxed_in": "r²SCAN", "starting_structure": "a calculated one from the Alexandria database"}, "ground_state": {"method": "r²SCAN", "program": "our DFT code", "energy_above_hull_meV_per_atom": 106, "magnetic_order": "none"}, "run_times": {"this_property": ["Our DFT code, r²SCAN single point with Bader charges (16 atoms, 160 k-points): 31 s on 4 vCPUs (AMD EPYC)."]}}